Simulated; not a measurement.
{"fragment": "Cl", "formula": "Cl", "covered_by": "I*, 7 in the cell, or 6.3 a nm²", "face": "CoSi₂(111)", "about": "Part of a network of reactions for the thermal atomic layer deposition of CoSi2 on itself. The slab was cut from the crystal at rev-vdW-DF2's lattice (a = 5.349 Å), and is 10.7 Å thick, with its lowest 50% of atoms held and Si outermost. In rev-vdW-DF2 it had the lowest surface energy of 18 endings of 9 low-index faces that aren't polar, each in its smallest cell, at chemical potentials midway between those of the film's equilibria with its two neighbouring solids. In rev-vdW-DF2's tests of this slab with Cl, CO and an adatom, a finer k-mesh than the energies' moved an energy of adsorption by up to 0.02 eV (1.6%), a wider cell (where the site was the same) by 0.01 eV (1.2%), and more held layers by 0.09 eV (7.5%), where the percentages are of those energies' mean size.", "method": "Plane-wave PAW DFT in our DFT code. rev-vdW-DF2 made the structures and vibrations, from starts that learned potentials proposed, and r²SCAN+rVV10, optB88-vdW and RPBE are single points on those structures. optB88-vdW is close kin to rev-vdW-DF2, so their agreement shows little. RPBE has no dispersion, so it binds large fragments too weakly, to the slab and to each other. A star marks what is adsorbed. Energies are electronic, with no zero-point energy unless they say so. PET-MAD ran with D3 dispersion. The slab is Co36Si72, with its lowest 54 atoms held, in a cell of 1.12 nm² by 27.5 Å, with a dipole correction. Its k-mesh is 2×2 shifted for structures and 3×3 shifted for energies, which are extrapolated from a Gaussian smearing of 0.2 eV. Each energy had a search for lower electronic states. rev-vdW-DF2's also tested for a magnet, and the other methods have spin only where it found one. In a bond or a structure the slab's atoms are marked (s) and the layer's (l), and z is from the slab's highest atom under the layer alone. Atoms count as bonded within 1.22 times the sum of their covalent radii plus 0.1 Å, and hollows of different stacking aren't told apart. Wavenumbers are with the slab held still, so by the reduced mass the stretch of a bond to one of its atoms is too low, by up to about half where that atom is much the lighter. The layer is held still too, so the stretch of a heavy atom's bond to one of its light atoms can be several times too low. The layer's copies are spectators, and whatever the equation names is added to them. Every structure has that same count, which stay whole on the slab but are arranged anew, and its energy is taken against the layer alone, as its own search arranged it, which needn't be the lowest way. What is added can squeeze the spectators into the rest of a small cell, which can cost more than on a wide face at this coverage. Only a metal atom that is added, bare or in a complex, may bond to spectators, and not if one of its ligands is their like. Any other bond to one counts as another species, and so as another step. Whether such a layer would form, or last at a process's temperature, isn't tested here.", "the_layer_alone_in_rev-vdW-DF2": {"copies_by_their_bonds": {"I to 1 Co and 1 Si": 7}}, "known_errors": ["Against 9 binding energies of H, O and small molecules on Ru, Rh and Ir, derived from measurements, the mean absolute error was 0.33 eV (29% of the mean size) in rev-vdW-DF2, 0.49 (43%) in r²SCAN+rVV10, 0.33 (29%) in optB88-vdW and 0.29 (25%) in RPBE. In rev-vdW-DF2, all of them were too strong. RPBE's error is mostly that of NH₃ and two alkanes, which it binds too weakly or not at all. In rev-vdW-DF2, 7 differences between them of over 0.2 eV (0.61 on average) were 25% off, and 100% had the right sign. So rev-vdW-DF2 missed our pass mark (0.2 eV and 25%, with differences under 50% off and 85% right in sign). Trends between faces are barely tested. No measured case had a halogen, a precursor or a large ligand, or was on Mo or a compound.", "That check is of clean faces. Among spectators only two values were checked, water's binding among O on Ru and CO's barrier to burning among O on Rh (with 0.44 of a layer, against the measured 0.5), and the mean absolute error was 0.18 eV (20% of the mean size) in rev-vdW-DF2, 0.33 (37%) in r²SCAN+rVV10, 0.18 (21%) in optB88-vdW and 0.27 (30%) in RPBE. These are too few for a pass.", "A lower arrangement may exist. A fragment that is no step's reactant has seldom had such a start.", "Of 161 random states and tops on covered faces, a search twice as long from another seed found one lower by over 0.1 eV for 29 (18%), by 1.12 eV at most, and only a higher one for 25. It found one for 1 of the 2 that had none.", "In 14 random cases with no spin in the narrower cells, VASP's r²SCAN+rVV10 gave the saddles' heights over their two ends within 0.008 eV of this program's on average (1.0% of their mean size), and 0.04 eV at worst."], "search": "The learned potential PET-MAD relaxed 65 starts, and then 32 changes to the lowest. Some were set aside, as it bonded to a spectator (6 starts). Another learned potential relaxed the lowest again. DFT relaxed 4 of the proposed structures.", "reaction": "Cl(g) → Cl*", "its_energy_eV": {"covered": {"rev-vdW-DF2": -3.09, "r²SCAN+rVV10": -3.2, "optB88-vdW": -3.06, "RPBE": -2.36, "range": "0.84 eV, 29% of their mean size (0.14 eV without RPBE)", "signs": "agree"}, "clean": {"rev-vdW-DF2": -3.22, "r²SCAN+rVV10": -3.37, "optB88-vdW": -3.16, "RPBE": -2.75}}, "rise_from_the_clean_face_eV": {"rev-vdW-DF2": 0.13, "r²SCAN+rVV10": 0.17, "optB88-vdW": 0.1, "RPBE": 0.39, "range": "0.29 eV, 147% of their mean size (0.07 eV without RPBE)", "signs": "agree"}, "in_rev-vdW-DF2": {"bonded": "Cl to 1 Co and 1 Si", "bonded_on_the_clean_face": "Cl to 1 Co and 1 Si", "bonds_to_the_slab_Å": {"Cl1–Si(s)": [2.16], "Cl1–Co(s)": [2.4]}, "bader_charge_e": -0.66, "work_function_eV": {"the_layer_alone": 4.33, "with_it": 4.56}, "wavenumbers_cm-1": "132 165 287", "to_the_nearest_spectators_Å": ["Cl1–I(l) 3.42", "Cl1–I(l) 3.59", "Cl1–I(l) 3.63"], "structure_Å": "Cl1 0.00 0.00 1.65; Co(s) -0.79 0.55 -0.55; Si(s) 1.12 -0.59 -0.10; I(l) -1.02 3.09 2.70; I(l) 3.55 0.26 2.06; I(l) 1.76 -3.15 2.06"}, "run_times": ["a search for a fragment's layers with the learned potential PET-MAD (119 atoms): 2,226 s on 16 vCPUs (AMD EPYC).", "anneals by molecular dynamics, and relaxations with a learned potential, and not DFT (115 atoms): 109 s on one shared H100.", "relaxations with a learned potential, and not DFT, 2 runs (115 to 116 atoms): 2 s each on one shared H100.", "rev-vdW-DF2 relaxation of a slab in our DFT code, 8 runs (115 to 116 atoms): 65 to 118 s each on 16 vCPUs (AMD EPYC).", "rev-vdW-DF2 single point on a slab in our DFT code, with a search for lower electronic states, 4 runs (115 to 116 atoms): 27 to 965 s each on 16 vCPUs (AMD EPYC, Intel Xeon).", "a search for a fragment's poses with the learned potential PET-MAD (109 atoms): 85 s on 16 vCPUs (AMD EPYC).", "a search for a fragment's poses among spectators with the learned potential PET-MAD (116 atoms): 342 s on 16 vCPUs (AMD EPYC).", "r²SCAN+rVV10 single point on a slab in our DFT code, with a search for lower electronic states, 2 runs (115 to 116 atoms): 225 to 247 s each on 16 vCPUs (AMD EPYC, Intel Xeon).", "optB88-vdW single point on a slab in our DFT code, with a search for lower electronic states, 2 runs (115 to 116 atoms): 75 to 77 s each on 16 vCPUs (AMD EPYC, Intel Xeon).", "RPBE single point on a slab in our DFT code, with a search for lower electronic states, 2 runs (115 to 116 atoms): 71 to 72 s each on 16 vCPUs (AMD EPYC, Intel Xeon).", "rev-vdW-DF2 force constants of an adsorbate by finite differences in our DFT code (116 atoms): 140 s on 16 vCPUs (Intel Xeon)."]}